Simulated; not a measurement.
{"formula": "GaOCl", "space_group": "Pmmn", "property": "effective masses", "method": {"name": "r²SCAN+rVV10 without spin–orbit coupling or phonons, as the bare bands' conductivity masses, averaged over each edge's carriers at 300 K", "program": "The DFT code and BoltzTraP2 26.3.1", "known_error": "In our tests against HSE06 with spin–orbit coupling, r²SCAN's mean masses were 8% off for the electrons of 12 semiconductors and 13% off for the holes of nine, which were mostly too light."}, "notes": ["The layers lie in the ab plane.", "A carrier's mass is the harmonic mean over directions.", "The distance to the next band is the least at one k-point, among the states within 0.1 eV of the edge.", "Coordinates of k are in the reciprocal axes of the conventional cell.", "The remaining notes are on the crystal's structure and ground state.", "The gap in r²SCAN+rVV10 is typically 20 to 30% too narrow, by our tests."], "caution": "Some of these results are doubtful; see the notes after them.", "values": {"electron_mass_mₑ": 0.37, "electron_masses_by_direction_mₑ": {"along a": 0.32, "along b": 0.38, "along c": 0.44}, "electron_mass_within_layers_mₑ": 0.35, "electron_density_of_states_mass_mₑ": 0.37, "effective_density_of_conduction_states_at_300_K_per_cm3": 5.6e+18, "conduction_bottom_at": "Γ", "distance_to_the_next_conduction_band_eV": 1.4, "hole_mass_mₑ": 1.9, "hole_masses_by_direction_mₑ": {"along b": 1.2, "along a": 1.6, "along c": 7.0}, "hole_mass_within_layers_mₑ": 1.4, "hole_density_of_states_mass_mₑ": 9.5, "effective_density_of_valence_states_at_300_K_per_cm3": 7.4e+20, "valence_top_at": "near k = (0.4, 0, 0.5)", "distance_to_the_next_valence_band_eV": 0.0}, "structure": {"origin_choice": 2, "cell": {"a": 3.245, "b": 3.725, "c": 7.871}, "sites": [["Ga", "2a", 0.25, 0.25, 0.1141], ["O", "2b", 0.25, 0.75, 0.0497], ["Cl", "2b", 0.25, 0.75, 0.6722]], "relaxed_in": "r²SCAN+rVV10", "starting_structure": "a calculated one from the Alexandria database"}, "ground_state": {"method": "r²SCAN+rVV10", "program": "dft", "energy_above_hull_meV_per_atom": 4, "magnetic_order": "none"}, "notes_on_the_results": {"notes": ["HSE06 puts the valence top at zone-boundary point k = (0, 0, 0.5), so the holes' masses may differ from these."]}, "run_times": {"this_property": ["r²SCAN+rVV10 single point with band energies, 3 runs (6 atoms, 100 k-points): from 6 s (bands at 1 k-point) to 17 s (bands at 253 k-points) on 4 vCPUs (Intel Xeon), summing to 35 s.", "r²SCAN+rVV10 single point with band energies, 3 runs (6 atoms, 100 k-points): from 3 s (bands at 320 k-points) to 6 s (bands at 288 k-points) on 16 vCPUs (AMD EPYC), summing to 13 s.", "BoltzTraP2, band interpolation and Boltzmann transport (6 atoms, 6 bands, 611 irreducible k-points): 13 s on 4 vCPUs (AMD EPYC).", "Together these used 6.7 vCPU-minutes."]}}